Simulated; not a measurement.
{"formula": "LaF3", "space_group": "P-3c1", "property": "barrier to an ion's migration", "of": {"ion": "F", "charge": -1, "mechanism": "vacancy", "path": "the easiest"}, "method": {"name": "HSE06 in a supercell, on paths from nudged elastic bands in the learned potential PET-MAD", "program": "The DFT code, with UPET 0.3.1 and ASE 3.30 for the paths", "known_error": "In our tests on 21 barriers of charged defects in insulators, nearly all of them vacancies, HSE06 missed the measured one by 0.16 eV on average and was too low in 17, where r²SCAN missed by 0.13 eV."}, "notes": ["The barrier is the least energy, above the lowest form of one isolated vacancy, at which the hops that were found join into an endless path. The energy to make the vacancy, its binding to other defects, and zero-point motion are left out.", "The potential's own figures come from structures that the learned potential PET-MAD relaxed and DFT didn't. The potential was trained on r²SCAN, and has no notion of charge.", "HSE06 samples the supercell's whole zone with one special k-point.", "The limiting hop is that of DFT's path, and needn't be the one that sets the potential's own barrier.", "An element's sites are numbered in the order in which the structure lists them.", "The search follows a limited number of forms and hops, and can miss a lower path.", "Fixed settings of the search for hops, unless a run says otherwise: BFGS relaxes the defect's forms to 0.015 eV/Å or for 150 steps, whichever comes first. Each hop is first relaxed halfway along, in up to 5 of the roomiest ways past the atoms in between. Only hops that may bear on a barrier, and a few more, get a band, by one of those ways. Another way gets one only if its middle lies below that band's top, so a lower way can be missed. A band starts with 5 to 9 images between its ends, and has springs of 1 eV/Å² and the improved tangent. FIRE moves it to 0.3 eV/Å or for 25 steps, and then, with its top image climbing and looser limits for the others, to 0.04 eV/Å or for 80 steps. A band that passes a resting place is split there. A top image that hasn't settled is then moved on its own, by BFGS. A hop is given up if its ends relax to other places, if over 0.12 eV/Å is left on its top image, or if an atom jumps over 2.2 Å between images. In a larger cell BFGS relaxes each form and saddle to 0.01 eV/Å or for 110 steps, with a saddle kept from moving along its unstable mode, or along its band if none is found. It counts as lost there if its fastest atom's distance to one of its 4 nearest neighbours changes by over 0.3 Å. Any band still running 120 minutes into the search is stopped, and so is any relaxation at 180 minutes.", "Fixed settings of the denser bands in PET-MAD: up to 12 hops that still have no saddle, and may decide the easiest path or the barrier that was asked for, get such bands from two starts, and keep the lower. Those have 7 to 35 images between their ends, whatever number the run has set, and springs of 5 eV/Å². FIRE moves them whole for up to 250 steps, and only then do their top images climb, by BFGS. They are given up 220 minutes into the search, and in this potential the search's other two limits on time are 180 minutes longer than usual.", "Fixed settings of DFT's correction of a hop: it takes up to 10 quasi-Newton steps, which start from the potential's force constants and move no atom over 0.2 Å. They end once the next is predicted to change the energy by under 0.02 eV, or 0.06 after the last that is allowed, and that change is added. A saddle whose first forces reach 0.15 eV/Å (rms) is also tested by a step off it, if any step is left. HSE06 takes its own such steps after the semilocal functional's, from that one's geometry and force constants wherever it has settled the cell.", "The remaining notes are on the crystal's structure and ground state.", "The gap of a halide in r²SCAN is typically 25 to 35% too narrow, by our tests."], "values": {"barrier_eV": 0.07, "hops_calculated_in_DFT": [{"between": "F3 and F3", "length_Å": 2.74, "saddle_above_the_lowest_form_eV": 0.04}, {"between": "F3 and F3", "length_Å": 2.69, "saddle_above_the_lowest_form_eV": 0.07}], "energy_above_the_lowest_form_eV": {"F3": 0.0, "F2": 0.34}, "neighbours_of_the_moving_ion": {"at_the_limiting_saddle": "2 La at 2.32 Å and 8 F at 2.66 to 3.08 Å", "nearest_other_atom_there": "F at 3.22 Å", "nearest_La_there_had_they_not_moved": "2.16 Å", "nearest_La_when_it_is_on_its_lattice_site": "3 at 2.46 to 2.63 Å"}, "by_the_learned_potential_alone": {"barrier_without_size_correction_eV": 0.2, "energies_along_the_limiting_hop_without_size_correction_eV": [0.02, 0.09, 0.17, 0.19, 0.18, 0.1, 0.03], "limiting_hop_bows_by_Å": 0.0}}, "structure": {"cell": {"a": 7.184, "c": 7.35}, "sites": [["La", "6f", 0.3419, 0, 0.25], ["F", "2a", 0, 0, 0.25], ["F", "4d", "1/3", "2/3", 0.1828], ["F", "12g", 0.0562, 0.3678, 0.9187]], "relaxed_in": "r²SCAN", "starting_structure": "a measured one from the Crystallography Open Database"}, "ground_state": {"method": "r²SCAN", "program": "dft", "energy_above_hull_meV_per_atom": 0, "magnetic_order": "none"}, "notes_on_the_results": {"notes": ["The supercell has 72 atoms and repeats every 10.3 Å, with the crystal's lattice held. The vacancy is made by removing F⁻, against a uniform background charge, so no polaron goes with it. The lattice is r²SCAN's, and HSE06's own could give another barrier. The potential has no notion of charge, so its own energies may be those of another charge.", "As the potential relaxes it in this supercell, without DFT, the vacancy is lowest at F3. It is 0.35 eV higher at F2 and 0.44 eV higher at F1.", "The barrier isn't corrected for the strain between the defect and its periodic copies, which is often worth 0.1 eV. The potential's correction, from a cell of 288 atoms (16.1 Å), wasn't applied, since its energies shift there against each other by up to 0.14 eV, which for an anion's vacancy may come from a change of its charge in the potential, and not from strain. With the larger cell's energies, the potential's own barrier would go from 0.20 to 0.31 eV. No elastic band was run there, and its forms and saddles were only relaxed again, so one of them may have turned into another.", "For comparison, r²SCAN by the DFT code puts the limiting saddle 0.11 eV above the same form of the vacancy, in the same supercell, where HSE06 has 0.07.", "On the vacancy as r²SCAN had relaxed it, HSE06 found forces of 0.05 eV/Å (rms), and took 1 step, which moved atoms by up to 0.06 Å. On the saddle as r²SCAN had relaxed it, HSE06 found forces of 0.05 eV/Å (rms), and took 1 step, which moved atoms by up to 0.04 Å.", "Of 11 candidate hops, the potential has a finished band for 8. With no correction for the cell's size, it has the limiting hop's top at 0.19 eV. The lowest hops that this calculation left to the potential are one from F3 to F3, of 2.58 Å, with its top at 0.21 eV; one from F3 to F1, of 2.76 Å, at 0.51 eV; one from F3 to F2, of 2.70 Å, at 0.55 eV. Those with no finished band include one from F3 to F2, of 2.79 Å, whose roughly relaxed middle lies at 0.71 eV.", "HSE06's barrier was sought only for the easiest path. In the semilocal functional, the easiest path takes 0.11 eV, and joining hops into one network in all three directions takes 0.11 eV, by a calculation that rests partly on structures which only the potential relaxed.", "In the supercell the potential has 0.19 eV for the saddle that limits its own easiest path, and on the same structures, with no atom moved, a second potential, PET-OMat, has 0.12 eV."]}, "run_times": {"this_property": ["HSE06 single point, 9 runs: from 15 s (24 atoms, 18 k-points) to 89 s (71 atoms, 1 k-point, charged cell) on 16 vCPUs, summing to 7.0 min.", "r²SCAN single point, 9 runs: from 5 s (24 atoms, 18 k-points) to 26 s (71 atoms, 1 k-point, charged cell) on 4 vCPUs, summing to 2.4 min.", "The learned potential PET-MAD, relaxations and nudged elastic bands for a vacancy's hops, then single points of the smaller cell in PET-OMat (71 atoms, at least 8 paths, minima and saddles relaxed again with 287 atoms): 12 min on 16 vCPUs (AMD EPYC).", "The learned potential PET-MAD, finite-difference Hessian to precondition DFT's steps, 4 runs (71 atoms): 49 to 53 s each on 4 vCPUs (Intel Xeon), summing to 3.4 min.", "Together these used 5.5 vCPU-hours."]}}